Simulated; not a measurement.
{"formula": "SrScSi", "space_group": "P4/nmm", "property": "altermagnetism and spin splitting", "method": {"name": "r²SCAN", "program": "dft", "known_error": "Its classing of a given order agreed with a second analysis for all 137 antiferromagnets in our tests, so it is as sure as the calculated order and structure."}, "notes": ["These values belong to the calculated collinear order, which may well not be the real one, and another order would have others.", "The remaining notes are on the crystal's structure and ground state.", "r²SCAN can give a metal moments that are too large, or that the real one lacks, and can choose the wrong order."], "caution": "The crystal's structure or ground state is in some doubt; see the notes after the results.", "values": {"is_altermagnet": false, "largest_spin_moment_within_a_sphere_μB": 0.43}, "structure": {"origin_choice": 2, "cell": {"a": 4.53, "c": 7.961}, "sites": [["Sr", "2c", 0.25, 0.25, 0.3503], ["Sc", "2a", 0.75, 0.25, 0], ["Si", "2c", 0.25, 0.25, 0.7848]], "relaxed_in": "r²SCAN", "starting_structure": "a calculated one from the Alexandria database"}, "ground_state": {"method": "r²SCAN", "program": "dft", "energy_above_hull_meV_per_atom": 47, "magnetic_order": "antiferromagnetic", "kind_of_order_is_decided_in_this_method": false}, "notes_on_the_results": {"notes": ["In the calculated order, spins are parallel out to 7.16 Å, and opposed in all of the Sc–Sc pairs at 7.96 Å and in all at 8.58 Å. The real crystal's pattern can be another.", "It isn't an altermagnet, since a translation takes one spin's atoms to the other's, which makes the two spins' bands the same at every k-point. None of the orders that were searched is one.", "The remaining notes are on the crystal's structure and ground state.", "The magnetic order is undecided, since the lowest states are too close to rank with confidence."]}}